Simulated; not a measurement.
{"formula": "AcAlNpO6", "space_group": "P312", "property": "refractive index and optical absorption", "method": {"name": "r²SCAN by independent particles, moved to HSE06's gap, without excitons, local fields, phonons or spin–orbit coupling", "program": "dft", "known_error": "We have no test on magnets, and in our tests on 54 other crystals with direct gaps over 1.2 eV, it missed the refractive index measured below the gap by 3% on average."}, "notes": ["In a magnet one shift for all transitions is crude, and those within an ion's own shell, which colour many such crystals, are missing. With Np, spin–orbit coupling could lower the edge by anything from almost nothing to about 1.2 eV, and no value from this spectrum is corrected for that. If p, d or f levels of Np form a band edge, spin–orbit coupling mixes them, which can brighten a weak or forbidden transition, though not one that parity forbids, and can shrink the spread between polarisations. r²SCAN misplaces the f levels of Np, so the transitions from or to them are unreliable.", "Spin–orbit coupling, which is left out, splits a partly filled f shell, and may change the gap and this spectrum markedly.", "The onsets share the error of HSE06's gap. We have no test on such magnets, and in our tests on four magnetic dioxides of actinides HSE06 missed the measured gap by 0.3 eV on average.", "Coordinates of k are in the reciprocal axes of the conventional cell.", "The remaining notes are on the crystal's structure and ground state.", "A partly filled 5f shell has several states in r²SCAN, and a calculation can end in one that is up to 0.1 eV per atom above the lowest, with another gap and another ranking of the magnetic orders.", "The ground state's moments on neptunium are the spins alone, without the orbital moments that spin–orbit coupling brings. The real moments on neptunium, and their order, may be quite different, or they may vanish.", "r²SCAN puts the filled 5f levels of neptunium too high and the empty ones too low, so the real gap may be much wider than r²SCAN's, as it was by 1.5 to 2 eV in our tests of three dioxides.", "With spin–orbit coupling a gap in r²SCAN is usually too narrow, so it needn't be nearer the real one than the gap without.", "r²SCAN can choose the wrong magnetic order, or give one to a crystal that really has none."], "caution": "The crystal's structure or ground state is in some doubt; see the notes after the results.", "values": {"refractive_index_at_long_wavelengths": 1.99, "electronic_permittivity": 3.96, "refractive_index_at_589_nm": 2.04, "refractive_index_at_589_nm_by_polarisation": {"across c": 2.07, "along c": 1.97}, "birefringence_at_long_wavelengths": 0.088, "birefringence_at_589_nm": 0.099, "abbe_number": 28, "onset_of_direct_absorption_at_1_per_μm_eV": 3.72, "onset_above_band_gap_eV": 0.14, "onset_of_direct_absorption_at_10_per_μm_eV": 4.59, "direct_absorption_at_589_nm_per_μm": 0, "efficiency_of_an_ideal_solar_cell_0.5_μm_thick_by_direct_absorption_percent": 0.4}, "structure": {"cell": {"a": 5.276, "c": 5.418}, "sites": [["Al", "1a", 0, 0, 0], ["Ac", "1d", "1/3", "2/3", 0.5], ["Np", "1e", "2/3", "1/3", 0], ["O", "6l", 0.3145, 0.028, 0.2022]], "relaxed_in": "r²SCAN", "starting_structure": "a calculated one from the Alexandria database"}, "ground_state": {"method": "r²SCAN", "program": "dft", "energy_above_hull_meV_per_atom": 1, "magnetic_order": "ferromagnetic", "kind_of_order_is_decided_in_this_method": false}, "notes_on_the_results": {"notes": ["Every transition is moved up by 1.66 eV, which makes the least direct gap 3.69 eV, as in HSE06. The band gap in HSE06 is 3.57 eV, and without phonons nothing is absorbed between the two.", "The transition across r²SCAN's least direct gap, at a point near k = (0.17, 0.12, 0), is weak: its Kane energy 2|p|²/m is 0.01 eV, as a mean over polarisations (0.00 across c and 0.04 along c). No transition at that point up to 3.0 eV higher has a mean Kane energy of 1 eV.", "Some polarisation reaches 1 per μm at 3.69 eV, and at 3.84 eV all of them do, a spread of 0.15 eV. By axis, it is first reached at 3.84 eV across c and 3.69 eV along c.", "Up to 11 eV, the mean ε₂, smoothed by 0.1 eV, has 6 peaks, of which the lowest in energy and the most prominent are 1.8 at 4.7 eV, 3.6 at 5.6 eV, 3.8 at 6.9 eV and 2.5 at 9.7 eV.", "The remaining notes are on the crystal's structure and ground state.", "The magnetic order is undecided, since the lowest states are too close to rank with confidence.", "The gap depends on the order: in r²SCAN and on the same k-points, another state, with opposed spins and no net moment, has a gap that is 0.10 eV wider."]}, "run_times": {"this_property": ["HSE06 single point with band energies, 2 runs (9 atoms, 4×4×4 k-mesh, bands at 1 k-point, spin-polarised): 62 to 93 s each on 16 vCPUs.", "PBEsol+U single point, 2 runs (9 atoms, 3×3×3 k-mesh, spin-polarised): 5 to 9 s each on 4 vCPUs (Intel Xeon).", "PBEsol+U search for the lowest filling of the orbitals (9 atoms, 3×3×3 k-mesh, spin-polarised, light settings): 60 s on 4 vCPUs (Intel Xeon).", "r²SCAN single point with independent-particle optics, 2 runs (9 atoms, 384 k-points, spin-polarised): 90 s (1 k-point for the optics, 38 empty bands) and 16 min (53 empty bands, k·p interpolation between the k-points) on 4 vCPUs (Intel Xeon).", "Together these used 1.9 vCPU-hours."]}}